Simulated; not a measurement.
{"formula": "MgCdO2", "space_group": "R3m", "property": "self-trapping of a carrier as a small polaron", "of": {"carrier": "hole"}, "method": {"name": "r²SCAN supercell at one k-point, searched from several distortions in PBEsol, with the carrier's self-interaction avoided by taking its energy from an orbital of the distorted, neutral cell and its forces from a run with a twentieth of it, and corrected for the cell's size", "program": "VASP 6.6.1, with our DFT code for the permittivities, and pydefect 0.10.1 for the correction", "known_error": "In 34 cases in oxides and halides, of which only three were free holes, it agreed with measurement on whether a carrier traps itself."}, "notes": ["The remaining notes are on the crystal's structure and ground state.", "The gap of an oxide of Zn, Cd, In or tetravalent Sn in r²SCAN is often half the real one."], "caution": "Some of these results are doubtful; see the notes after them.", "structure": {"cell": {"a": 3.37, "c": 17.02}, "sites": [["Mg", "3a", 0, 0, 0], ["Cd", "3a", 0, 0, 0.4965], ["O", "3a", 0, 0, 0.3676], ["O", "3a", 0, 0, 0.8858]], "relaxed_in": "r²SCAN", "starting_structure": "a calculated one from the Alexandria database"}, "values": {"trapping_energy_eV": null}, "ground_state": {"method": "r²SCAN", "program": "our DFT code", "energy_above_hull_meV_per_atom": 153, "magnetic_order": "none"}, "notes_on_the_results": {"notes": ["The supercell has 64 atoms, and its images lie 9.6 Å apart. In that cell, at one mean-value k-point, away from Γ, VASP relaxed two starting distortions with PBEsol, and then with r²SCAN the lowest that stayed localised. In r²SCAN, at that k-point, the undistorted cell's highest filled orbital is 82% on O and 18% on Cd, counting only what lies within spheres about the atoms. The hole's level is the energy of the highest filled orbital of the distorted, neutral cell.", "The numbers below aren't settled, and the hole may not be trapped at all, since it is spread over many atoms, and bound only by the correction for the cell's size.", "The hole may trap itself, but gains only 0.09 eV over a free one at the valence-band top, which is within this method's error. Its level lies 0.46 eV above that edge, and the distortion costs 0.37 eV of that. In this small cell the hole is on the verge of spreading out, so these numbers are for the lowest-energy structure in which it stayed localised. The true polaron may be a little wider, with a slightly different energy, and its level's depth is less certain than usual.", "23% of its orbital is on one O, with 32% in all on three more O, up to 6.7 Å away. The first O's bond to Mg, of 1.94 Å, lengthens by 0.09 Å, and its 3 bonds to Cd, of 2.17 Å, lengthen by 0.03 Å.", "These energies already include pydefect's correction for the cell's small size, mostly for the ions' polarisation beyond it. It lowers the hole's energy by 0.22 eV and deepens its level by 0.40 eV, but those parts depend on the supercell, and only the totals belong to the crystal. The correction uses a high-frequency permittivity of 4.0, and a static permittivity of 7.1 to 8.0 by axis.", "The valence-band top is mixed with Cd's 4d levels, which r²SCAN puts too high. That favours a free hole, so the trapping energy may be too low.", "Hopping barrier: not settled, since at a hop's midpoint the carrier spreads too far for this cell to show whether it is still bound.", "The remaining notes are on the crystal's structure and ground state.", "Another structure of this formula, one from OQMD in space group R-3m, lies 95 meV per atom below the crystal."]}, "run_times": {"this_property": ["Our DFT code, r²SCAN single point (4 atoms, 196 k-points): 5 s on 4 vCPUs (Intel Xeon).", "Our DFT code, r²SCAN DFPT Γ-point phonons, permittivity and Born charges with their ground state (4 atoms, 500 k-points, further k-points of its own for the field's response): 18 s on 16 vCPUs (Intel Xeon).", "pydefect, finite-size charge corrections, 3 runs: 3 to 4 s each on 4 vCPUs (AMD EPYC), summing to 10 s."]}}